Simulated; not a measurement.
{"formula": "YGaO3", "space_group": "Pnma", "property": "quasiparticle band gap", "method": {"name": "G₀W₀ from r²SCAN, without phonons or spin–orbit coupling, but for the values that name the coupling", "program": "dft", "known_error": "In our tests on 25 oxides such as SnO₂, CaO and LaAlO₃, G₀W₀ from r²SCAN missed 12 measured band gaps by 0.4 eV on average, either way, and lay 0.3 above 13 edges of absorption."}, "notes": ["For the gap with spin–orbit coupling, each band edge is moved as the coupling moves it in r²SCAN.", "Excitons absorb light below this gap: by some tens of meV in a covalent semiconductor, by up to several tenths of an eV in an oxide, and by 1 to 4 eV where molecular ions or separate groups, such as NO₂⁻ or VO₄³⁻, hold them.", "The DFT code gives the quasiparticle levels, and our own scripts extrapolate them in plane waves and k-points and interpolate them onto a denser mesh of k-points."], "values": {"band_gap_eV": 6.43, "gap_type": "direct", "valence_top_at": "Γ", "conduction_bottom_at": "Γ", "least_direct_gap_eV": 6.43, "numerical_error_eV": 0.07, "quasiparticle_weight_at_valence_top": 0.79, "quasiparticle_weight_at_conduction_bottom": 0.84, "gap_between_the_same_states_in_r²SCAN_eV": 4.81, "gap_between_the_same_states_with_bare_exchange_eV": 14.3, "band_gap_with_spin_orbit_eV": 6.42, "least_direct_gap_with_spin_orbit_eV": 6.42}, "structure": {"cell": {"a": 5.536, "b": 7.545, "c": 5.256}, "sites": [["Y", "4c", 0.0671, 0.25, 0.4821], ["Ga", "4a", 0, 0, 0], ["O", "4c", 0.4651, 0.25, 0.6057], ["O", "8d", 0.197, 0.5543, 0.6952]], "relaxed_in": "r²SCAN", "starting_structure": "a calculated one from the Materials Cloud three-dimensional crystals database, as copied in the data set Massive Atomic Diversity"}, "ground_state": {"method": "r²SCAN", "program": "dft", "energy_above_hull_meV_per_atom": 31, "band_gap_eV": 4.81, "magnetic_order": "none"}, "notes_on_the_results": {"notes": ["On 32 k-points, with the screening and the empty bands cut off at 100 eV, G₀W₀'s gap is an unconverged 6.14 eV. Extrapolating the mesh, from 16 and 32 points, changes that by −0.01 eV. Extrapolating the basis, by runs with harder PAW files and cutoffs of up to 260 eV on a coarser mesh, and by a remainder that is fitted to higher cutoffs in small cells, changes it by +0.29 eV. The numerical error is about ±0.07 eV, mostly from the basis.", "Spin–orbit coupling changes r²SCAN's gap by under 0.02 eV."]}, "run_times": {"this_property": ["G₀W₀@r²SCAN quasiparticle energies with their ground state, 4 runs (20 atoms): from 13 s (2 k-points, 583 bands, 100 eV screening cutoff) to 57 s (16 k-points, 583 bands, 100 eV screening cutoff) on 4 vCPUs (AMD EPYC), summing to 2.2 min.", "G₀W₀@r²SCAN quasiparticle energies with their ground state, 2 runs (20 atoms): 31 s (2 k-points, 2,190 bands, 260 eV screening cutoff) and 42 s (32 k-points, 583 bands, 100 eV screening cutoff) on 16 vCPUs (AMD EPYC).", "r²SCAN single point with band energies (20 atoms, 54 k-points, bands at 7 k-points): 9 s on 4 vCPUs (AMD EPYC).", "r²SCAN+SOC single point with band energies (20 atoms, 54 k-points, with a search for the band edges over many further k-points): 16 s on 16 vCPUs (AMD EPYC).", "Together these used 33 vCPU-minutes."]}}